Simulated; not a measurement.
{"formula": "NiPt3O6", "space_group": "Cmmm", "property": "refractive index and optical absorption", "method": {"name": "r²SCAN+U by independent particles, moved to HSE06's gap, without excitons, local fields, phonons or spin–orbit coupling", "program": "dft", "known_error": "We have no test on magnets, and in our tests on 54 other crystals with direct gaps over 1.2 eV, it missed the refractive index measured below the gap by 3% on average."}, "notes": ["Spin–orbit coupling, which is left out, narrows the band gap by an estimated 0.08 eV, and may move the onsets by as much.", "HSE06 can hold up moments and open a false gap in a compound that is really a metal, as many with one d electron or a mixed valence are.", "The onsets share the error of HSE06's gap. In our tests on 44 magnetic insulators of 3d metals, HSE06 missed the measured gap, mostly an edge of absorption, by 0.7 eV on average, and was usually too wide.", "The remaining notes are on the crystal's structure and ground state.", "In our tests on oxides of divalent Mn or Ni, the gap in r²SCAN with a U was mostly too narrow, by up to 1.8 eV.", "r²SCAN+U can choose the wrong magnetic order, or give one to a crystal that really has none."], "caution": "Some of these results are doubtful; see the notes after them.", "values": {"refractive_index_at_long_wavelengths": 3.12, "electronic_permittivity": 9.78, "refractive_index_at_589_nm": 3.11, "refractive_index_at_589_nm_by_polarisation": {"along a": 3.24, "along b": 3.34, "along c": 2.76}, "birefringence_at_long_wavelengths": 0.544, "birefringence_at_589_nm": 0.579, "abbe_number": null, "onset_of_direct_absorption_at_1_per_μm_eV": 1.27, "onset_above_band_gap_eV": 0.15, "onset_of_direct_absorption_at_10_per_μm_eV": 1.51, "direct_absorption_at_589_nm_per_μm": 5.4, "efficiency_of_an_ideal_solar_cell_0.5_μm_thick_by_direct_absorption_percent": 28.9}, "structure": {"cell": {"a": 7.145, "b": 9.889, "c": 3.159}, "sites": [["Ni", "2a", 0, 0, 0], ["Pt", "2b", 0.5, 0, 0], ["Pt", "4f", 0.25, 0.25, 0.5], ["O", "4j", 0, 0.147, 0.5], ["O", "8p", 0.2104, 0.3727, 0]], "relaxed_in": "r²SCAN+U (U = 2.4 eV on Ni)", "starting_structure": "a calculated one from the Materials Project"}, "ground_state": {"method": "r²SCAN+U", "program": "dft", "energy_above_hull_meV_per_atom": 0, "magnetic_order": "antiferromagnetic"}, "notes_on_the_results": {"notes": ["Every transition is moved up by 0.64 eV, which makes the least direct gap 1.15 eV, as in HSE06. The band gap in HSE06 is 1.11 eV, and without phonons nothing is absorbed between the two.", "The transition across r²SCAN+U's least direct gap is weak: its Kane energy 2|p|²/m is 0.20 eV, as a mean over polarisations (0.00 along a, 0.00 along b and 0.60 along c). The first transition at that point whose mean Kane energy is 1 eV or more lies 1.89 eV higher.", "Some polarisation reaches 1 per μm at 1.16 eV, and at 1.48 eV all of them do, a spread of 0.32 eV. By axis, it is first reached at 1.41 eV along a, 1.48 eV along b and 1.16 eV along c.", "Up to 8 eV, the mean ε₂, smoothed, has peaks of 5.2 at 1.6 eV and 10 at 3.6 eV.", "Light of 589 nm lies above the direct gap, so the index there is the real part of a complex one, which we haven't tested and which can change fast with the wavelength. The mean index rises by 0.7793 from 656 to 486 nm, for an Abbe number of 2.7, which doesn't count, since the crystal absorbs at or near those wavelengths.", "The mean indices, the absorption, its onsets and the efficiency are from n and k averaged over the three principal polarisations, whose permittivities are the eigenvalues of the complex tensor. The electronic permittivity is the mean of those eigenvalues in the static limit, and so needn't be the mean index squared. At 589 nm the three polarisations have indices of 2.76, 3.24 and 3.34, and coefficients 4πk/λ of 15, 0.17 and 0.46 per μm. Where the polarisations differ much, a real film or powder can be far from their mean, depending on its grains' size and orientation.", "Sunlight (AM1.5G) offers 43.9 mA/cm² above the band gap of 1.11 eV, of which a film 500 nm thick on a mirror, with no reflection at its front, absorbs 38.3. With only the radiative loss of a perfect absorber with that gap, a film's efficiency would be 28.9%. That is as uncertain as the absorption near the edge.", "The shift exceeds the gap that it corrects, so the strength of the absorption near the edge is uncertain. Where that absorption is strong, the index is uncertain too, even at long wavelengths. In a magnet one shift for all transitions is crude, and those within an ion's own shell, which colour many such crystals, are missing. If p, d or f levels of Pt form a band edge, spin–orbit coupling mixes them, which can brighten a weak or forbidden transition, though not one that parity forbids, and can shrink the spread between polarisations."]}, "run_times": {"this_property": ["HSE06 single point with band energies (20 atoms, 45 k-points, bands at 8 k-points, spin-polarised): 60 s on 16 vCPUs (AMD EPYC).", "r²SCAN+U single point with independent-particle optics, 2 runs (20 atoms, 180 k-points, spin-polarised): 27 s (1 k-point for the optics, 65 empty bands) and 14 min (93 empty bands) on 16 vCPUs.", "Together these used 4.1 vCPU-hours."]}}